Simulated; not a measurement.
{"formula": "Sc2TiO5", "space_group": "Pnma", "property": "Bader charges", "method": {"name": "r²SCAN, with Bader's analysis of the density", "program": "our DFT code", "known_error": "In our tests on over 100 crystals, our DFT code's and VASP's mean charges of an element differed by 0.01 e in the median, and by about 0.3 e at most, in perchlorates, where our DFT code's match a calculation with all the electrons."}, "notes": ["Sites are numbered by element in the order of the structure's list, and are given only where an element's atoms differ by 0.05 e or more.", "A Bader charge is not an oxidation state: in a salt it's usually smaller, and in an alloy it also counts how the atoms share the space.", "Our own script averages the atoms' charges, and gives any maximum of the density on a bond between two like atoms of a non-metal or metalloid to those atoms.", "The remaining notes are on the crystal's structure and ground state.", "In a wide-gap oxide of Ti, V, Nb, Ta, Mo or W, the gap in r²SCAN is typically 0 to 15% below the measured edge of absorption, by our tests."], "caution": "The crystal's structure or ground state is in some doubt; see the notes after the results.", "structure": {"cell": {"a": 7.02, "b": 3.515, "c": 14.432}, "sites": [["Sc", "4c", 0.0715, 0.25, 0.0968], ["Sc", "4c", 0.1484, 0.25, 0.7264], ["Ti", "4c", 0.1278, 0.25, 0.4285], ["O", "4c", 0.2879, 0.25, 0.3284], ["O", "4c", 0.353, 0.25, 0.5063], ["O", "4c", 0.3706, 0.25, 0.1486], ["O", "4c", 0.4232, 0.25, 0.6855], ["O", "4c", 0.4394, 0.25, 0.9461]], "relaxed_in": "r²SCAN", "starting_structure": "a calculated one from the Alexandria database"}, "values": {"mean_charges_e": {"Sc": 2.12, "Ti": 2.33, "O": -1.31}, "charges_of_unlike_sites_e": {"O1": -1.29, "O2": -1.33, "O3": -1.35, "O4": -1.37, "O5": -1.23}, "mean_basin_volumes_Å3": {"Sc": 8.7, "Ti": 6.9, "O": 13.0}}, "ground_state": {"method": "r²SCAN", "program": "our DFT code", "energy_above_hull_meV_per_atom": 32, "magnetic_order": "none"}, "notes_on_the_results": {"notes": ["The remaining notes are on the crystal's structure and ground state.", "The crystal lies 32 meV per atom above another structure of this formula, one from the Materials Project in space group Cmc2_1."]}, "run_times": {"this_property": ["Our DFT code, r²SCAN single point with Bader charges (32 atoms, 112 k-points): 20 s on 16 vCPUs (AMD EPYC)."]}}